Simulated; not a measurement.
{"formula": "BaTb2S4", "space_group": "Pnma", "property": "surface energy and band edges", "of": {"face": "(1 0 0)", "termination": "Ba, with S at 0.42 Å beneath it as cut"}, "method": {"name": "r²SCAN+rVV10 on a slab, with HSE06 for the band edges that are marked so", "program": "our DFT code", "known_error": "In our tests on ten faces, ionisation energies were on average 0.4 eV off in HSE06 and 0.8 in r²SCAN, and up to 1.1 and 1.7 too low (MgO), and seven faces' affinities 0.3 and 0.4 eV off on average, and up to 0.9 and 1.2; the surface energy is untested."}, "notes": ["The cut parts a slightly buckled plane of atoms, and a face that ends in the whole plane can have very different values.", "The cut breaks 10.2 Ba–S (3.19 to 3.38 Å) and 3.4 Tb–S (2.77 Å) bonds per nm², for the two new faces together.", "The band edges leave out the 4f levels of Tb, which may really lie in the gap and set the ionisation energy or the affinity.", "The slab is bare and stoichiometric. A learned potential (PET-OMat) chose its cut and starting positions, from which r²SCAN+rVV10 relaxed it, with its middle held. A reconstruction may have been missed.", "The remaining notes are on the crystal's structure and ground state.", "Tb is calculated as trivalent, with its 4f electrons held in the core, so their moment and levels are left out. Its PAW file is pslibrary's, regenerated with an added f projector that was set by agreement with VASP.", "The gap in r²SCAN+rVV10 is usually too narrow, but the 4f levels that are left out, above all Pr's and Tb's, can really lie inside a wide gap, and make the real one narrower still."], "values": {"surface_energy_J_per_m2": 0.82, "ionisation_energy_eV": 4.55, "electron_affinity_eV": 2.52, "ionisation_energy_hse06_eV": 4.85, "electron_affinity_hse06_eV": 2.28, "gap_at_face_eV": 2.03, "tensile_surface_stress_averaged_over_directions_N_per_m": -0.1, "outer_atoms_move_out_from_slab_middle_A": {"Ba": -0.3}}, "structure": {"cell": {"a": 12.22, "b": 4.044, "c": 14.525}, "sites": [["Ba", "4c", 0.2432, 0.25, 0.1614], ["Tb", "4c", 0.0697, 0.25, 0.392], ["Tb", "4c", 0.0781, 0.25, 0.8979], ["S", "4c", 0.0808, 0.25, 0.5781], ["S", "4c", 0.2916, 0.25, 0.8345], ["S", "4c", 0.3737, 0.25, 0.5229], ["S", "4c", 0.4791, 0.25, 0.2827]], "relaxed_in": "r²SCAN+rVV10", "starting_structure": "a calculated one from the Materials Project", "slab": {"atoms": 56, "thickness_A": 24.4, "surface_cell": {"a": 4.04, "b": 14.53, "gamma": 90.0}}}, "ground_state": {"method": "r²SCAN+rVV10", "program": "our DFT code", "energy_above_hull_meV_per_atom": 0, "magnetic_order_without_4f_moments": "none"}, "run_times": {"this_property": ["The learned potential PET-OMat, first guess at the structure, which DFT may not use (28 atoms): 10 s on 4 vCPUs (AMD EPYC).", "The learned potential PET-OMat, screening and relaxations of candidate slabs, 4 runs: from 43 s (at most 128 atoms, 1 face) to 4.4 min (at most 128 atoms, 13 faces) on 16 vCPUs, summing to 9.2 min.", "Our DFT code, r²SCAN+rVV10 relaxation in a fixed cell, 6 runs (cell with vacuum): from 23 s (28 atoms, 8 k-points, 5 steps) to 91 s (84 atoms, 4 k-points, 7 steps) on 16 vCPUs (AMD EPYC), summing to 4.2 min.", "Our DFT code, r²SCAN+rVV10 single point, 7 runs: from 10 s (28 atoms, 30 k-points) to 1.7 min (84 atoms, 10 k-points, cell with vacuum) on 16 vCPUs, summing to 5.0 min.", "Our DFT code, r²SCAN+rVV10 single point, 5 runs (28 atoms): from 39 s (3 k-points, cell with vacuum) to 76 s (10 k-points, cell with vacuum) on 4 vCPUs (Intel Xeon), summing to 4.7 min.", "Our DFT code, r²SCAN+rVV10 single point with band energies, 3 runs (10 k-points, cell with vacuum): from 78 s to 3.5 min (both of those: 56 atoms, bands at 21 k-points) on 16 vCPUs, summing to 7.8 min.", "Our DFT code, r²SCAN+rVV10 single point with band energies (28 atoms, 12 k-points, bands at 1 k-point): 27 s on 4 vCPUs (Intel Xeon).", "Our DFT code, HSE06 single point (28 atoms, 12 k-points): 77 s on 32 vCPUs (AMD EPYC).", "Our DFT code, HSE06 single point, 2 runs (28 atoms, 3 k-points, cell with vacuum): 2.0 to 2.7 min each on 16 vCPUs (AMD EPYC).", "Together these used 9.3 vCPU-hours.", "These runs were for 3 cuts of its faces together."]}}